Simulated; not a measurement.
{"formula": "C5H18B9N", "space_group": "P-1", "property": "electric field gradients and quadrupole couplings", "method": {"name": "r²SCAN+rVV10", "program": "dft", "known_error": "In our tests on 74 crystals, 83 quadrupole couplings of various elements lay typically 10% from the measured ones, and within 25% four times in five, though small ones can be far off."}, "notes": ["The gradients are for atoms at rest. Vzz is the tensor's principal value of largest size. A coupling is the size of eQVzz/h, for the isotope's tabulated quadrupole moment Q (Stone, IAEA, INDC(NDS)-0833, 2021). A site's number counts its element's sites in the structure's order.", "Our tests had no ²H, and no ¹⁴N in a molecule. Where water or a CH₃, NH₃ or NH₄ group turns, a measured coupling is an average, and can be far smaller.", "The remaining notes are on the crystal's structure and ground state.", "In a crystal of molecules, the gap in r²SCAN+rVV10 was typically 35 to 45% narrower than by G₀W₀ in our tests."], "caution": "Some of these results are doubtful; see the notes after them.", "structure": {"cell": {"a": 5.709, "b": 10.026, "c": 10.184, "alpha": 88.93, "beta": 76.86, "gamma": 85.18}, "sites": [["C", "2i", 0.0188, 0.1331, 0.2123], ["C", "2i", 0.0194, 0.6454, 0.6992], ["C", "2i", 0.096, 0.2273, 0.2876], ["C", "2i", 0.174, 0.8301, 0.8464], ["C", "2i", 0.2817, 0.7014, 0.8297], ["H", "2i", 0.0325, 0.4311, 0.3591], ["H", "2i", 0.0693, 0.6097, 0.2229], ["H", "2i", 0.1051, 0.0324, 0.2004], ["H", "2i", 0.081, 0.1237, 0.8913], ["H", "2i", 0.0902, 0.1442, 0.6052], ["H", "2i", 0.1645, 0.387, 0.9977], ["H", "2i", 0.2418, 0.2033, 0.3381], ["H", "2i", 0.2507, 0.4208, 0.502], ["H", "2i", 0.2414, 0.9002, 0.9052], ["H", "2i", 0.3, 0.8082, 0.1824], ["H", "2i", 0.3328, 0.8125, 0.3699], ["H", "2i", 0.4315, 0.6671, 0.8738], ["H", "2i", 0.4037, 0.83, 0.5535], ["H", "2i", 0.4563, 0.9919, 0.3011], ["H", "2i", 0.4522, 0.5273, 0.2748], ["H", "2i", 0.4447, 0.655, 0.4435], ["H", "2i", 0.4951, 0.669, 0.1098], ["H", "2i", 0.4711, 0.138, 0.9833], ["B", "2i", 0.1354, 0.3444, 0.7546], ["B", "2i", 0.2223, 0.1927, 0.8253], ["B", "2i", 0.2297, 0.2028, 0.6484], ["B", "2i", 0.2755, 0.3506, 0.8888], ["B", "2i", 0.316, 0.3664, 0.5939], ["B", "2i", 0.3351, 0.4662, 0.7428], ["B", "2i", 0.4758, 0.1235, 0.7088], ["B", "2i", 0.4916, 0.1978, 0.8791], ["B", "2i", 0.4835, 0.7837, 0.4447], ["N", "2i", 0.2049, 0.6098, 0.7572]], "relaxed_in": "r²SCAN+rVV10", "starting_structure": "a measured one from the Crystallography Open Database"}, "values": {"sites": {"C1": {"Vzz_1e21_V_per_m2": 4.18, "asymmetry": 0.03}, "C2": {"Vzz_1e21_V_per_m2": -3.18, "asymmetry": 0.77}, "C3": {"Vzz_1e21_V_per_m2": 3.15, "asymmetry": 0.1}, "C4": {"Vzz_1e21_V_per_m2": 3.31, "asymmetry": 0.14}, "C5": {"Vzz_1e21_V_per_m2": -3.08, "asymmetry": 0.74}, "H1": {"Vzz_1e21_V_per_m2": 2.84, "asymmetry": 0.08, "isotope": "2H", "quadrupole_coupling_size_MHz": 0.197, "highest_NQR_line_MHz": 0.151}, "H2": {"Vzz_1e21_V_per_m2": 1.98, "asymmetry": 0.03, "isotope": "2H", "quadrupole_coupling_size_MHz": 0.137, "highest_NQR_line_MHz": 0.104}, "H3": {"Vzz_1e21_V_per_m2": 2.83, "asymmetry": 0.04, "isotope": "2H", "quadrupole_coupling_size_MHz": 0.196, "highest_NQR_line_MHz": 0.149}, "H4": {"Vzz_1e21_V_per_m2": 2.06, "asymmetry": 0.01, "isotope": "2H", "quadrupole_coupling_size_MHz": 0.142, "highest_NQR_line_MHz": 0.107}, "H5": {"Vzz_1e21_V_per_m2": 2.02, "asymmetry": 0.01, "isotope": "2H", "quadrupole_coupling_size_MHz": 0.14, "highest_NQR_line_MHz": 0.105}, "H6": {"Vzz_1e21_V_per_m2": 2.02, "asymmetry": 0.05, "isotope": "2H", "quadrupole_coupling_size_MHz": 0.14, "highest_NQR_line_MHz": 0.106}, "H7": {"Vzz_1e21_V_per_m2": 2.84, "asymmetry": 0.06, "isotope": "2H", "quadrupole_coupling_size_MHz": 0.196, "highest_NQR_line_MHz": 0.15}, "H8": {"Vzz_1e21_V_per_m2": 2.04, "asymmetry": 0.05, "isotope": "2H", "quadrupole_coupling_size_MHz": 0.141, "highest_NQR_line_MHz": 0.108}, "H9": {"Vzz_1e21_V_per_m2": 2.86, "asymmetry": 0.05, "isotope": "2H", "quadrupole_coupling_size_MHz": 0.198, "highest_NQR_line_MHz": 0.151}, "H10": {"Vzz_1e21_V_per_m2": 1.86, "asymmetry": 0.02, "isotope": "2H", "quadrupole_coupling_size_MHz": 0.128, "highest_NQR_line_MHz": 0.097}, "H11": {"Vzz_1e21_V_per_m2": -1.07, "asymmetry": 0.78, "isotope": "2H", "quadrupole_coupling_size_MHz": 0.074, "highest_NQR_line_MHz": 0.07}, "H12": {"Vzz_1e21_V_per_m2": 2.81, "asymmetry": 0.08, "isotope": "2H", "quadrupole_coupling_size_MHz": 0.194, "highest_NQR_line_MHz": 0.149}, "H13": {"Vzz_1e21_V_per_m2": 2.03, "asymmetry": 0.04, "isotope": "2H", "quadrupole_coupling_size_MHz": 0.141, "highest_NQR_line_MHz": 0.107}, "H14": {"Vzz_1e21_V_per_m2": 2.05, "asymmetry": 0.02, "isotope": "2H", "quadrupole_coupling_size_MHz": 0.142, "highest_NQR_line_MHz": 0.107}, "H15": {"Vzz_1e21_V_per_m2": 1.98, "asymmetry": 0.14, "isotope": "2H", "quadrupole_coupling_size_MHz": 0.137, "highest_NQR_line_MHz": 0.107}, "H16": {"Vzz_1e21_V_per_m2": -1.06, "asymmetry": 0.11, "isotope": "2H", "quadrupole_coupling_size_MHz": 0.074, "highest_NQR_line_MHz": 0.057}, "H17": {"Vzz_1e21_V_per_m2": -1.04, "asymmetry": 0.37, "isotope": "2H", "quadrupole_coupling_size_MHz": 0.072, "highest_NQR_line_MHz": 0.06}, "H18": {"Vzz_1e21_V_per_m2": 1.98, "asymmetry": 0.05, "isotope": "2H", "quadrupole_coupling_size_MHz": 0.137, "highest_NQR_line_MHz": 0.104}, "B1": {"Vzz_1e21_V_per_m2": -1.05, "asymmetry": 0.09, "Vzz_axis": "towards a neighbouring H", "isotope": "11B", "quadrupole_coupling_size_MHz": 1.03, "highest_NQR_line_MHz": 0.518}, "B2": {"Vzz_1e21_V_per_m2": -0.93, "asymmetry": 0.29, "Vzz_axis": "towards a neighbouring H", "isotope": "11B", "quadrupole_coupling_size_MHz": 0.908, "highest_NQR_line_MHz": 0.46}, "B3": {"Vzz_1e21_V_per_m2": -0.78, "asymmetry": 0.59, "Vzz_axis": "towards a neighbouring H", "isotope": "11B", "quadrupole_coupling_size_MHz": 0.761, "highest_NQR_line_MHz": 0.402}, "B4": {"Vzz_1e21_V_per_m2": -1.24, "asymmetry": 0.86, "Vzz_axis": "at 12° to the line to its nearest atom, an H", "isotope": "11B", "quadrupole_coupling_size_MHz": 1.22, "highest_NQR_line_MHz": 0.682}, "B5": {"Vzz_1e21_V_per_m2": 1.43, "asymmetry": 0.82, "Vzz_axis": "towards a neighbouring H", "isotope": "11B", "quadrupole_coupling_size_MHz": 1.4, "highest_NQR_line_MHz": 0.775}, "B6": {"Vzz_1e21_V_per_m2": -1.23, "asymmetry": 0.85, "Vzz_axis": "at 13° to the line to its nearest atom, an H", "isotope": "11B", "quadrupole_coupling_size_MHz": 1.21, "highest_NQR_line_MHz": 0.672}, "B7": {"Vzz_1e21_V_per_m2": -2.01, "asymmetry": 0.67, "Vzz_axis": "at 14° to the line to its nearest atom, an H", "isotope": "11B", "quadrupole_coupling_size_MHz": 1.97, "highest_NQR_line_MHz": 1.05}, "B8": {"Vzz_1e21_V_per_m2": 1.84, "asymmetry": 0.41, "Vzz_axis": "at 82° to the line to its nearest atom, an H", "isotope": "11B", "quadrupole_coupling_size_MHz": 1.81, "highest_NQR_line_MHz": 0.93}, "B9": {"Vzz_1e21_V_per_m2": -1.59, "asymmetry": 0.6, "Vzz_axis": "at 22° to the line to its nearest atom, an H", "isotope": "11B", "quadrupole_coupling_size_MHz": 1.56, "highest_NQR_line_MHz": 0.828}, "N": {"Vzz_1e21_V_per_m2": -2.9, "asymmetry": 0.35, "isotope": "14N", "quadrupole_coupling_size_MHz": 1.43, "highest_NQR_line_MHz": 1.2}}}, "ground_state": {"method": "r²SCAN+rVV10", "program": "dft", "energy_above_hull_meV_per_atom": 200, "magnetic_order": "none"}, "notes_on_the_results": {"notes": ["By Löwdin's projections, B7's p orbital along the axis of Vzz holds 0.97 electrons, and the two across it 0.66 each on average; B8's p orbital along the axis of Vzz holds 0.64 electrons, and the two across it 0.94 each on average; B9's p orbital along the axis of Vzz holds 0.99 electrons, and the two across it 0.73 each on average. These counts move charge from anions to cations, so they compare only between sites with like neighbours, and to about 0.03 electron. In our tests such counts followed large changes of a gradient, but not always those of about 10%.", "Where the asymmetry is near 1, Vzz's sign and axis say little.", "The remaining notes are on the crystal's structure and ground state.", "Its volume ends 5% smaller than in the measured structure from which it began. The calculation leaves out thermal and zero-point expansion."]}, "run_times": {"this_property": ["r²SCAN+rVV10 single point with electric field gradients (66 atoms, 72 k-points): 22 s on 16 vCPUs (AMD EPYC).", "r²SCAN+rVV10 single point (66 atoms, 72 k-points): 45 s on 16 vCPUs (Intel Xeon).", "Together these used 18 vCPU-minutes."]}}